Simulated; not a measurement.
{"reaction": "Co(MeCp)2 + H2O → Co(MeCp)(OH) + MeCpH", "what": "Exchange of MeCp in bis(methylcyclopentadienyl)cobalt with H2O, in the gas", "ligands": {"MeCp": "methylcyclopentadienyl", "OH": "hydroxo"}, "about": "Each species is calculated as one uncharged molecule in vacuum, in its lowest form found, whatever its form in a real solid, liquid or vapour. Molecules are chosen to fill series, and some have never been made.", "series": ["Exchange of X in CoX2 with H2O, in the gas", "Exchange of MeCp in Co(MeCp)2 with a co-reactant, in the gas"], "method": {"program": "The DFT code, in Gaussian basis sets, with all electrons and scalar relativity (X2C).", "structures": "Shapes, conformers and spins were searched with the learned potential OrbMol-v2. The lowest few of each spin were then relaxed in PBE0-D3(BJ), which also gave the harmonic vibrations. That used x2c-TZVPPall on C and H, and the energies' basis on other atoms.", "energies": "Single points on those structures, each with a search for lower electronic states, in x2c-TZVPPall (quadruple zeta from K on) with added diffuse functions, and with no counterpoise correction. Open shells are unrestricted, and so is a singlet where that lowers it. Each species has the spin that is lowest in ωB97M-V, which is the main method. ωB97M(2) is a double hybrid. Its second-order term can fail badly for a partly filled d shell, above all in the first row.", "CCSD(T)": "On restricted Hartree–Fock orbitals, in x2c-TZVPPall, plus MP2's change on going to x2c-QZVPPall with added diffuse functions. Hf to Hg instead have cc-pwCVTZ-PP and cc-pwCVQZ-PP, with core potentials. The valence is correlated, with any shells just under it, and the rest is frozen. It isn't extrapolated to a complete basis.", "thermal_terms": "An ideal gas at 1 bar, of rigid rotors with PBE0-D3(BJ)'s unscaled harmonic vibrations. The entropy of modes under about 100 cm⁻¹ is damped by Grimme's formula. Only one conformer counts, so entropies and free energies of floppy molecules are rough. All the methods share these terms, and the spin–orbit shift.", "charges_and_bond_orders": "Intrinsic charges and spin populations come from the DFT code's own form of intrinsic atomic orbitals, and bond orders are Wiberg–Mayer indices in similar orbitals.", "spin_orbit_coupling": "Only degenerate radicals' first-order lowering is counted, from their PBE0 orbitals, or for a free atom from the DFT code's built-in PBE atom."}, "check_against_measurements": "This reaction counts as unchecked, as the check had too few cases like it. On 30 measured exchange enthalpies (nearly all the mean, per ligand, of replacing all of a centre's halides, methyls or hydrides with HF or water), ωB97M-V is off by a mean of 5 kJ/mol (11%), and passes the marks that were set beforehand.", "check_of_the_search": "Of 139 random reactions that were searched again, with 2.5 times the effort and other random starts, 0 of 263 species and 2 of 32 saddles came out over 4 kJ/mol lower. The largest fall in a barrier was 41 kJ/mol (13%). The reaction enthalpies moved by a mean of 0.1 kJ/mol (0.04%). That leaves out 1 whose repeat hadn't ended.", "doubts": ["Some of these results are doubtful; see the notes after them."], "products_less_reactants": {"enthalpy_at_298_K_kJ_per_mol": {"ωB97M-V": 93.6, "PBE0-D3(BJ)": 95.0, "r²SCAN-D4": 136.4, "ωB97M(2)": 235.2, "CCSD(T)": 162.7}, "agreement": "The 5 values agree on its sign. They span 142 kJ/mol, or 151% of ωB97M-V's.", "its_parts_kJ_per_mol": {"ωB97M-V electronic energy": 95.2, "spin–orbit shift": 0.0, "PBE0-D3(BJ) zero-point energy": 0.6, "heating to 298 K": -2.3}, "PBE0-D3(BJ)_entropy_at_298_K_J_per_mol_K": 70, "ωB97M-V_Gibbs_energy_at_1_bar_kJ_per_mol": {"298 K": 73, "500 K": 59, "700 K": 46}, "D3(BJ)_dispersion's_part_of_PBE0's_value_kJ_per_mol": 16.5}, "barrier": {"path": "One step, in the reactant's spin, in which one molecule of the co-reactant binds to the centre, and passes a hydrogen to the leaving ligand's donor atom. No other mechanism was searched, and one may be faster. No saddle in the product's spin was searched, nor the crossing to it, so the real rate may be higher or lower by powers of ten. Any complex of the two reactants isn't calculated here. Where a Lewis acid meets a base such as NH3 or H2O, the barrier from their complex can be higher by 100 kJ/mol or more.", "search": "It's the lowest found in 24 tries with the learned potential OrbMol-v2, refined in PBE0-D3(BJ). Only the potential's own saddle, which lies close by, was followed downhill to both sides.", "check_against_measurements": "This kind of step is unchecked, as the check had no such case. A check on 9 measured activation energies (of β-hydride elimination from alkyls of B, Al and Ga, and of the decay of SiH4, Si2H6 and GeH4) missed its marks, as only 5 gave a saddle in PBE0. With ωB97M-V added for such saddles, 9 of the same cases give one, and ωB97M-V is off by a mean of 10 kJ/mol (6.3%), and most on Si2H6, whose saddle lies under its products. Its changes between like molecules are 83% off, and too few are clear for a verdict.", "notes": ["The saddle is a doublet, and leads to products of that spin or to their complex. Reaching the quartet product needs a change of spin, and a saddle in that spin may lie lower."], "from_the_separate_reactants_to_the_saddle_without_tunnelling": {"enthalpy_at_298_K_kJ_per_mol": {"ωB97M-V": 115.2, "PBE0-D3(BJ)": 104.0, "r²SCAN-D4": 95.4, "ωB97M(2)": 164.4}, "agreement": "The 4 values agree on its sign. They span 69 kJ/mol, or 60% of ωB97M-V's.", "no_value": {"CCSD(T)": "A run failed, or lacked memory."}, "its_parts_kJ_per_mol": {"ωB97M-V electronic energy": 123.2, "spin–orbit shift": 0.0, "PBE0-D3(BJ) zero-point energy": -3.1, "heating to 298 K": -4.9}, "PBE0-D3(BJ)_entropy_at_298_K_J_per_mol_K": -141, "ωB97M-V_Gibbs_energy_at_1_bar_kJ_per_mol": {"298 K": 157, "500 K": 188, "700 K": 219}, "D3(BJ)_dispersion's_part_of_PBE0's_value_kJ_per_mol": -5.3}, "saddle_in_PBE0-D3(BJ)": {"imaginary_wavenumber_cm⁻¹": 1101, "breaking": [{"bond": "O–H", "length_Å": 1.329, "order": 0.33}, {"bond": "Co–C", "length_Å": 3.028, "order": 0.02}], "forming": [{"bond": "C–H", "length_Å": 1.302, "order": 0.47}, {"bond": "Co–O", "length_Å": 1.883, "order": 0.44}], "moving_hydrogen's_intrinsic_charge_e": 0.3, "centre's_intrinsic_charge_e": 1.0, "atoms_Å": "Co 0.000 0.000 0.000; C -1.837 0.892 -0.508; C -1.630 -0.257 -1.292; C -1.545 -0.334 -2.777; C -1.502 -1.359 -0.384; C -1.677 -0.901 0.942; C -1.816 0.503 0.865; H -1.934 1.900 -0.880; H -2.491 -0.676 -3.205; H -0.766 -1.031 -3.090; H -1.316 0.641 -3.207; H -1.306 -2.379 -0.680; H -1.634 -1.495 1.840; H -1.909 1.172 1.707; C 2.838 0.440 0.959; C 3.108 1.420 -0.080; C 4.338 1.438 -0.915; C 1.991 2.190 -0.249; C 1.005 1.811 0.729; C 1.542 0.785 1.510; H 3.618 -0.019 1.556; H 4.437 0.509 -1.483; H 4.321 2.266 -1.625; H 5.236 1.535 -0.299; H 1.851 2.939 -1.016; H 0.131 2.397 0.973; H 1.131 0.402 2.433; O 1.461 -0.976 -0.678; H 2.373 -0.453 0.135; H 1.377 -1.922 -0.559"}}, "rates": {"method": "Transition-state theory for this one path, with no tunnelling or recrossing, for a free precursor molecule in 100 Pa of the co-reactant. It's capped where the step or its reverse would outrun the collisions of hard spheres 5 Å across. Where the two bind by over about 90 kJ/mol, most of the precursor can be held as their complex, and reacts more slowly than this. No saddle in the product's spin was searched, nor the crossing to it, so the real rate may be higher or lower by powers of ten. It's the forward rate alone, in the high-pressure limit, so a small molecule at a reactor's pressure can be far slower, and a surface far faster. The rates aren't checked against measurements, and an error of 10 kJ/mol changes one 8-fold at 300 °C. The methods share their entropies, whose error can be tenfold too, and isn't in the spread.", "200 °C": {"log10_of_the_rate_per_s": {"ωB97M-V": -10.3, "PBE0-D3(BJ)": -9.1, "r²SCAN-D4": -8.1, "ωB97M(2)": -15.7}, "spread_across_methods_in_powers_of_ten": 7.6, "in_ωB97M-V": {"set_by": "the saddle", "ΔH_kJ_per_mol": 115, "log10_of_the_prefactor_of_exp(−ΔH/RT)_per_s": 2.4}}, "300 °C": {"log10_of_the_rate_per_s": {"ωB97M-V": -8.1, "PBE0-D3(BJ)": -7.1, "r²SCAN-D4": -6.3, "ωB97M(2)": -12.6}, "spread_across_methods_in_powers_of_ten": 6.3, "in_ωB97M-V": {"set_by": "the saddle", "ΔH_kJ_per_mol": 115, "log10_of_the_prefactor_of_exp(−ΔH/RT)_per_s": 2.4}}, "400 °C": {"log10_of_the_rate_per_s": {"ωB97M-V": -6.5, "PBE0-D3(BJ)": -5.6, "r²SCAN-D4": -5.0, "ωB97M(2)": -10.3}, "spread_across_methods_in_powers_of_ten": 5.4, "in_ωB97M-V": {"set_by": "the saddle", "ΔH_kJ_per_mol": 116, "log10_of_the_prefactor_of_exp(−ΔH/RT)_per_s": 2.5}}}, "species": [{"species": "Co(MeCp)2", "name": "bis(methylcyclopentadienyl)cobalt", "formula": "C12H14Co", "spin": "doublet", "⟨S²⟩_in_ωB97M-V": 0.77, "spins_tried": ["doublet", "quartet"], "electronic_energies_of_other_low_spins_over_this_one_kJ_per_mol": {"quartet": {"ωB97M-V": 18.7, "PBE0-D3(BJ)": 22.0, "r²SCAN-D4": 64.1, "ωB97M(2)": 146.2}}, "starts_relaxed": {"by the learned potential": 66, "by DFT, until clearly higher": 6}, "in_PBE0-D3(BJ)": {"bonds_to_the_centre": [{"ligand": "MeCp", "count": 2, "binds": "by 5 of its 5 possible donor atoms", "distances_Å": {"Co–C": [2.079, 2.083, 2.091, 2.125, 2.129]}, "sum_of_those_bonds'_orders": 1.23, "ligand's_intrinsic_charge_e": -0.46}], "angles_degrees": {"MeCp–Co–MeCp": [179]}, "centre's_charge_e": {"intrinsic": 0.92, "Bader": 0.74}, "centre's_intrinsic_spin_population": 0.9, "dipole_moment_D": 0.55, "highest_filled_level_eV": -4.25, "orbital_gap_eV": 3.2, "zero_point_energy_kJ_per_mol": 585.0, "entropy_at_298_K_J_per_mol_K": 460, "strongest_harmonic_infrared_bands_[cm⁻¹,km/mol]": [[806, 123], [1058, 30], [1526, 31], [3047, 59], [3138, 26]], "atoms_Å": "Co 0.000 0.000 0.000; C -1.747 0.353 -1.165; C -1.015 -0.773 -1.642; C -0.494 -0.953 -3.026; C -1.014 -1.764 -0.613; C -1.625 -1.208 0.520; C -2.073 0.112 0.180; H -1.929 1.262 -1.717; H -1.259 -1.399 -3.667; H 0.375 -1.611 -3.043; H -0.206 0.001 -3.470; H -0.548 -2.735 -0.680; H -1.734 -1.679 1.485; H -2.578 0.794 0.847; C 1.995 -0.442 0.597; C 1.963 0.437 -0.526; C 2.625 0.199 -1.838; C 1.334 1.652 -0.115; C 0.872 1.472 1.198; C 1.278 0.169 1.639; H 2.415 -1.436 0.603; H 2.640 -0.863 -2.090; H 2.118 0.731 -2.644; H 3.661 0.546 -1.813; H 1.172 2.516 -0.740; H 0.304 2.183 1.779; H 1.068 -0.260 2.606"}}, {"species": "H2O", "name": "water", "formula": "H2O", "smiles": "O", "spin": "singlet"}, {"species": "Co(MeCp)(OH)", "name": "hydroxo(methylcyclopentadienyl)cobalt", "formula": "C6H8CoO", "spin": "quartet", "⟨S²⟩_in_ωB97M-V": 3.765, "spins_tried": ["doublet", "quartet"], "electronic_energies_of_other_low_spins_over_this_one_kJ_per_mol": {"broken-symmetry doublet (a mixture of spins, with ⟨S²⟩ = 1.16 in ωB97M-V)": {"ωB97M-V": 59.2, "PBE0-D3(BJ)": 54.7, "r²SCAN-D4": 27.0, "ωB97M(2)": 5.4}}, "starts_relaxed": {"by the learned potential": 66, "by DFT, until clearly higher": 6}, "in_PBE0-D3(BJ)": {"bonds_to_the_centre": [{"ligand": "MeCp", "count": 1, "binds": "by 5 of its 5 possible donor atoms", "distances_Å": {"Co–C": [2.137, 2.178, 2.191, 2.26, 2.285]}, "sum_of_those_bonds'_orders": 0.83, "ligand's_intrinsic_charge_e": -0.63}, {"ligand": "OH", "count": 1, "distances_Å": {"Co–O": 1.782}, "bond_order": 0.69, "relaxed_force_constant_N_per_m": 319, "ligand's_intrinsic_charge_e": -0.62}], "angles_degrees": {"MeCp–Co–O": [161]}, "centre's_charge_e": {"intrinsic": 1.25, "Bader": 1.09}, "centre's_intrinsic_spin_population": 2.59, "dipole_moment_D": 2.05, "highest_filled_level_eV": -6.21, "orbital_gap_eV": 4.33, "zero_point_energy_kJ_per_mol": 325.6, "entropy_at_298_K_J_per_mol_K": 406, "strongest_harmonic_infrared_bands_[cm⁻¹,km/mol]": [[245, 62], [589, 207], [694, 40], [818, 83], [3954, 62]], "atoms_Å": "Co 0.000 0.000 0.000; C 2.256 -0.030 0.118; C 1.879 1.257 -0.333; C 2.214 2.556 0.316; C 1.138 1.082 -1.528; C 1.072 -0.308 -1.823; C 1.767 -0.996 -0.795; H 2.809 -0.238 1.022; H 1.449 3.308 0.123; H 3.162 2.945 -0.067; H 2.318 2.447 1.397; H 0.707 1.877 -2.119; H 0.603 -0.754 -2.686; H 1.901 -2.064 -0.722; O -1.257 0.089 1.259; H -1.115 0.452 2.131"}}, {"species": "MeCpH", "name": "1-methylcyclopentadiene", "formula": "C6H8", "smiles": "CC1=CC=CC1", "spin": "singlet"}], "notes_on_the_results": {"doubts": ["ωB97M-V's reaction energy is 69 kJ/mol below CCSD(T)'s 164 (both electronic), so the main value is unsure.", "The reaction energy by ωB97M(2) lies 99 kJ/mol outside the range of ωB97M-V, PBE0-D3(BJ) and r²SCAN-D4. Either side may be wrong, as where one determinant describes a species badly.", "The barrier by ωB97M(2) lies 49 kJ/mol outside the range of ωB97M-V, PBE0-D3(BJ) and r²SCAN-D4. Either side may be wrong, as where one determinant describes a species badly.", "In ωB97M-V the quartet of Co(MeCp)2 is only 19 kJ/mol higher, which is too little to be sure of its spin.", "CCSD(T) is unsure for Co(MeCp)2, whose T1 diagnostic is 0.041."]}, "run_times": ["search over shapes, conformers and spins, with the learned potential OrbMol-v2, 4 runs (3 to 27 atoms): 13 to 411 s each on 4 vCPUs (AMD EPYC).", "PBE0-D3(BJ) relaxations and vibrations, in the DFT code (27 atoms): 2,037 s on 16 vCPUs (AMD EPYC).", "single points in four functionals, with PBE0's charges and bond orders, in the DFT code, 3 runs (27 to 30 atoms): 445 to 685 s each on 16 vCPUs (AMD EPYC).", "PBE0-D3(BJ) relaxations and vibrations, in the DFT code, 2 runs (3 to 14 atoms): 7 to 38 s each on 4 vCPUs (AMD EPYC).", "single points in four functionals, with PBE0's charges and bond orders, in the DFT code, 2 runs (3 to 14 atoms): 13 to 54 s each on 4 vCPUs (AMD EPYC).", "PBE0-D3(BJ) relaxations and vibrations, in the DFT code (16 atoms): 2,184 s on 8 vCPUs (AMD EPYC).", "single points in four functionals, with PBE0's charges and bond orders, in the DFT code, 2 runs (16 atoms): 450 to 460 s each on 8 vCPUs (AMD EPYC).", "CCSD(T) in a triple-zeta basis, and MP2 in a quadruple-zeta one, in the DFT code (27 atoms): 264 s on one H200.", "CCSD(T) in a triple-zeta basis, and MP2 in a quadruple-zeta one, in the DFT code (3 atoms): 3 s on 4 vCPUs (AMD EPYC).", "CCSD(T) in a triple-zeta basis, and MP2 in a quadruple-zeta one, in the DFT code, in which at least one calculation stopped for want of memory (16 atoms): 448 s on 16 vCPUs (AMD EPYC).", "CCSD(T) in a triple-zeta basis, and MP2 in a quadruple-zeta one, in the DFT code (16 atoms): 2,021 s on 32 vCPUs (AMD EPYC).", "CCSD(T) in a triple-zeta basis, and MP2 in a quadruple-zeta one, in the DFT code (14 atoms): 27 s on 16 vCPUs (AMD EPYC).", "search for the saddle point, with the learned potential OrbMol-v2 (30 atoms): 706 s on 4 vCPUs (AMD EPYC).", "PBE0-D3(BJ) saddle search and vibrations, in the DFT code (30 atoms): 710 s on 16 vCPUs (AMD EPYC).", "CCSD(T), not tried on CPUs once it had given no value on a GPU: 2 s on 4 vCPUs (AMD EPYC)."]}